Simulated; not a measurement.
{"formula": "Y2Pd2Cu3", "space_group": "C2/m", "property": "electric field gradients and quadrupole couplings", "method": {"name": "r²SCAN", "program": "our DFT code", "known_error": "In our tests on 74 crystals, 83 quadrupole couplings of various elements lay typically 10% from the measured ones, and within 25% four times in five, though small ones can be far off."}, "notes": ["The gradients are for atoms at rest. Vzz is the tensor's principal value of largest size. A coupling is the size of eQVzz/h, for the isotope's tabulated quadrupole moment Q (Stone, IAEA, INDC(NDS)-0833, 2021). A site's number counts its element's sites in the structure's order.", "The gradient at Pd is what is left of large parts that cancel. In our repeats of gradients over 0.3 × 10²¹ V/m² that passed our other checks, our DFT code's and VASP's sizes differed by over a quarter at 3 of 36 sites of Pd and 12 of 55 of Pt."], "caution": "Some of these results are doubtful; see the notes after them.", "values": {"sites": {"Y": {"Vzz_1e21_V_per_m2": -4.87, "asymmetry": 0.98}, "Pd": {"Vzz_1e21_V_per_m2": 11.6, "asymmetry": 0.13, "isotope": "105Pd", "quadrupole_coupling_size_MHz": 184, "highest_NQR_line_MHz": 55.2}, "Cu1": {"Vzz_1e21_V_per_m2": 5.38, "asymmetry": 0.25, "Vzz_axis": "at 73° to its shortest bond (to Cu)", "isotope": "63Cu", "quadrupole_coupling_size_MHz": 28.6, "highest_NQR_line_MHz": 14.5}, "Cu2": {"Vzz_1e21_V_per_m2": -1.6, "asymmetry": 0.99, "isotope": "63Cu", "quadrupole_coupling_size_MHz": 8.49, "highest_NQR_line_MHz": 4.89}}}, "structure": {"cell": {"a": 9.591, "b": 4.276, "c": 6.386, "beta": 110.6}, "sites": [["Y", "4i", 0.3525, 0, 0.2467], ["Pd", "4i", 0.3603, 0, 0.791], ["Cu", "2a", 0, 0, 0], ["Cu", "4i", 0.1046, 0, 0.4245]], "relaxed_in": "r²SCAN", "starting_structure": "a calculated one from the Alexandria database"}, "ground_state": {"method": "r²SCAN", "program": "our DFT code", "energy_above_hull_meV_per_atom": 52, "magnetic_order": "none"}, "notes_on_the_results": {"notes": ["By Löwdin's projections, Cu1's d orbitals hold 9.76 electrons, and dxy + dx²−y² − (dxz + dyz)/2 − dz² is −0.01, with z along the axis of Vzz; Cu2's d orbitals hold 9.74 electrons, and dxy + dx²−y² − (dxz + dyz)/2 − dz² is −0.01, with z along the axis of Vzz. These counts move charge from anions to cations, so they compare only between sites with like neighbours, and to about 0.03 electron. A positive imbalance makes Vzz more positive, but uneven p orbitals, which aren't counted, often outweigh it.", "At Y and Pd, a coarser mesh of k-points may change the gradient by up to a quarter, or by 0.04 × 10²¹ V/m² where it is small.", "Where the asymmetry is near 1, Vzz's sign and axis say little."]}, "run_times": {"this_property": ["Our DFT code, r²SCAN single point with electric field gradients, 2 runs (7 atoms): 24 s (1,470 k-points) and 43 s (3,159 k-points) on 16 vCPUs (AMD EPYC).", "Our DFT code, r²SCAN single point (7 atoms, 784 k-points): 19 s on 16 vCPUs (AMD EPYC).", "Together these used 23 vCPU-minutes."]}}